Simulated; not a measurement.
{"property": "hyperfine couplings of a paramagnetic defect, as ESR and ENDOR would see them", "host": "silicon", "formula": "Si", "defect": "an interstitial C next to an interstitial F", "symbol": "C_i–F_i", "charge": 0, "spin_S": "1/2", "method": "Every coupling is calculated by DFT, and not measured, in the plane-wave PAW program VASP 6.6.1 (a patched build), with the tensors as in Szász, Hornos, Marsman and Gali (Phys. Rev. B 88, 075202). Each is under its method's name: the screened hybrid HSE06; DD-PBE0, an unscreened hybrid with a share of 1/ε∞ = 0.089 of exact exchange (with ε∞ from HSE06 in our DFT code); the meta-GGA r²SCAN; or the GGA PBEsol. With less exact exchange a trapped carrier tends to spread further. The cell has 216 sites, on r²SCAN's lattice from our DFT code, with the Γ point alone, a cutoff of 400 eV and the PAW files C, F and Si_GW. The starting structure and the spin came from an earlier search over sites, shapes and spins, in r²SCAN and HSE06 in our DFT code. HSE06 relaxed it at that spin, aiming at forces under 0.05 eV/Å. Each method was then made self-consistent at that one structure and spin, from HSE06's orbitals. To show the one k-point's error, which is probably smaller in the hybrids, PBEsol was also run on a 2×2×2 Monkhorst–Pack mesh. The contact term includes VASP's perturbative term for the core's polarisation at C and F, which VASP finds with a GGA's potential in every method. It leaves out the frozen core's polarisation at Si. The calculation is scalar-relativistic, with no spin–orbit coupling, and so has no g shift and no orbital term. It has no vibrations either. Nuclear spins, moments and abundances are from EasySpin's table, after Stone (IAEA INDC(NDS)-0658 and 0650).", "lab_check": "For nuclei other than transition-metal guests' own, the method passed its check against 73 measured couplings of 45 centres: HSE06's median error in a coupling's size was 7%, with 65 within 30%. DD-PBE0's was 7%, r²SCAN's 10% and PBEsol's 19%. HSE06's median error in 16 measured quadrupole couplings' sizes was 8%, and 58 of 71 centres had the point group of their source's model. Signs weren't checked, and many of the measured values were read from abstracts or from others' tables. Another 8 measured centres have no finished calculation.", "known_error": "In tests in HSE06 on a few centres, the largest coupling of the atom with the most spin changed by up to 7% in a cell twice as large (5 centres, in SiC, AlN, Si₃N₄ and HfO₂), by up to 3% with a higher cutoff and finer grids (9 centres), and by under 1% when relaxed further (10). In the first two of those tests, weaker couplings changed by up to 11% and 6%. All of those were at the Γ point. For five more centres in smaller cells of InGaZnO₄, In₂O₃ and ZnO, three of them at a mean-value point, the higher cutoff and finer grids changed none by over 4%. In narrower gaps the spin reaches further, and the errors are larger: for Se⁺ in Si, in PBEsol, 512 sites on a mesh changed the nearest Si's coupling by about 20%, and a weaker one by over a factor of two. Each PAW file was tested on a few small radicals or free ions, against all-electron X2C in PySCF in the same functional, with the coupling's operator by our own code. Each isotope below has VASP's error in a for the worst test with s-like spin, and for the worst with pure p or d spin, whose a comes from polarisation alone, where there was such a test. Those errors are percentages of the all-electron HSE06 value, and a positive one lies on the side away from zero. With p or d spin, much of r²SCAN's and PBEsol's difference from HSE06 in a is this error in the core's treatment, so b and the atoms' spins compare the functionals more fairly. The field gradients weren't tested in that way. Quadrupole couplings of B, Zn, Ga, Ge and In may be somewhat off. Searching 61 defects again, with three times the random moves, found a lower state at 7 of their 183 stable charges (4%).", "definitions": "Couplings are for H = S·A·I, with the state's whole spin S, and include the sign of the isotope's magnetic moment. The isotropic part a is the contact term. The axial part b is half of the dipolar principal value of largest size, so an axial tensor has a + 2b along its axis and a − b across it. At g = 2, 28.0 MHz splits a line by 1 mT. Vzz is the electric field gradient's principal value of largest size, and η is |Vxx − Vyy|/|Vzz|. In the methods other than HSE06, b and Vzz are from the principal values whose axes lie nearest to HSE06's. An atom's spin is the net spin, in electrons, of all the space that is nearer to it than to any other atom, so a vacancy's is shared among its neighbours. The parts by angular momentum are those within its PAW sphere, which misses much of a diffuse orbital and can take in some of a neighbour's. Places are in Å from the defect's middle. They and the axes are in the Cartesian frame of the primitive cell below. A small v is a vacancy.", "notes": ["In PBEsol the largest coupling of the atom with the most spin differs between the one k-point and the mesh by 29% of the larger, so the other methods' values may be rough too."], "structure_in_HSE06": {"in_words": "One C lies between the sites, with 3 Si at 1.79 to 1.87 Å. One F lies between the sites, with 1 Si at 1.66 Å. Those two atoms are 2.70 Å apart.", "atoms_as_element_x_y_z_spin": ["C 0.59 -0.59 -1.06 0.59", "F -0.59 0.59 1.06 0.00", "Si 0.56 -0.56 0.73 0.01", "Si 1.84 -1.84 -1.62 0.01", "Si -0.65 0.65 -1.70 0.01", "Si -2.02 2.02 -0.15 0.00", "Si -2.15 -0.66 2.76 0.01", "Si 0.66 2.15 2.77 0.01", "Si -0.72 3.43 1.29 0.00", "Si -3.43 0.72 1.29 0.00", "Si -0.81 -2.21 1.58 0.05", "Si 2.21 0.81 1.59 0.05", "Si -0.73 0.73 4.07 0.00", "Si 0.67 2.14 -2.89 0.03", "Si -2.14 -0.67 -2.89 0.03"]}, "spin_on_all_atoms_by_element": {"HSE06": {"C": 0.59, "F": 0.0, "Si": 0.41}, "DD-PBE0": {"C": 0.51, "F": 0.0, "Si": 0.49}, "r²SCAN": {"C": 0.57, "F": 0.0, "Si": 0.43}, "PBEsol": {"C": 0.32, "F": 0.0, "Si": 0.68}, "PBEsol on the mesh": {"C": 0.44, "F": 0.0, "Si": 0.56}}, "isotopes": {"¹³C": {"I": "1/2", "γ/2π_MHz/T": 10.708, "natural_abundance_percent": 1.07, "tests_on_radicals": {"with s-like spin": {"all_electron_a_in_HSE06_MHz": 288, "VASP's_error_percent": {"HSE06": 1, "r²SCAN": 9, "PBEsol": 5}}, "with pure p spin": {"all_electron_a_in_HSE06_MHz": 83.2, "VASP's_error_percent": {"HSE06": 5, "r²SCAN": 40, "PBEsol": 19}}, "VASP's_error_in_b_in_HSE06_percent": 3}}, "¹⁹F": {"I": "1/2", "γ/2π_MHz/T": 40.078, "natural_abundance_percent": 100.0, "tests_on_radicals": {"with s-like spin": {"all_electron_a_in_HSE06_MHz": 999, "VASP's_error_percent": {"HSE06": -1, "r²SCAN": 7, "PBEsol": 0}}, "with pure p spin": {"all_electron_a_in_HSE06_MHz": 153, "VASP's_error_percent": {"HSE06": 32, "r²SCAN": 205, "PBEsol": 59}}, "VASP's_error_in_b_in_HSE06_percent": 1}}, "²⁹Si": {"I": "1/2", "γ/2π_MHz/T": -8.465, "natural_abundance_percent": 4.6832, "tests_on_radicals": {"with s-like spin": {"all_electron_a_in_HSE06_MHz": -416, "VASP's_error_percent": {"HSE06": 1, "r²SCAN": -5, "PBEsol": 2}}, "with pure p spin": {"all_electron_a_in_HSE06_MHz": -145, "VASP's_error_percent": {"HSE06": 3, "r²SCAN": -15, "PBEsol": 8}}, "VASP's_error_in_b_in_HSE06_percent": -1}}}, "about_the_shells": "No symmetry was imposed on the runs. The approximate point group has those of the crystal's operations that keep the nearby atoms within 0.07 Å (0.2 Å in a flexible network, if its bonds match), and the main spins and their couplings within 15%, in HSE06 or on a mesh if one was run. Spins and tensors are averaged over it, since the supercell and its k-point often have less symmetry than the defect. Where they split like nuclei by more than that, the group found is too low. A shell is the nuclei of one element that lie about as far from the defect's middle and whose principal values match within about 5% of the largest, by symmetry or by chance. Its values are their mean, and its place, neighbours and axis are those of one of them. Only the defect's own atoms, those with the most spin and the most strongly coupled are given, and none that lies nearly as close to the defect's image in the next cell. The values are for one frozen structure, whose spin can be gathered on fewer atoms than ESR finds. A real centre that hops or tunnels between like distortions shows their average, and one on another of the host's sites may differ.", "approximate_point_group": "Cs", "shells": [{"nucleus": "¹³C", "count": 1, "role": "the defect's own and the one with the most spin in HSE06", "place_Å": "0.59 -0.59 -1.06", "neighbours": "3 Si at 1.79 to 1.87 Å", "spin_on_each_atom": {"HSE06": 0.586, "DD-PBE0": 0.512, "r²SCAN": 0.567, "PBEsol": 0.317, "PBEsol on the mesh": 0.439}, "spin_in_its_sphere_in_HSE06": {"s": 0.018, "p": 0.29}, "isotropic_a_MHz": {"HSE06": 59.2, "DD-PBE0": 44.5, "r²SCAN": 104, "PBEsol": 25.8, "PBEsol on the mesh": 37.1}, "core's_part_of_a_in_HSE06_MHz": -60.4, "axial_b_MHz": {"HSE06": 51.2, "DD-PBE0": 45.4, "r²SCAN": 51.3, "PBEsol": 27.4, "PBEsol on the mesh": 38.2}, "principal_values_in_HSE06_MHz": [162, 8.32, 7.81], "axis_of_b_in_HSE06": "0.71 0.71 0.00"}, {"nucleus": "¹⁹F", "count": 1, "role": "the defect's own", "caution": "Some of these results are doubtful; see the notes after them.", "place_Å": "-0.59 0.59 1.06", "from_the_nearest_atom_with_the_most_spin_Å": 2.7, "neighbours": "1 Si at 1.66 Å", "spin_on_each_atom": {"HSE06": -0.001, "DD-PBE0": 0.0, "r²SCAN": -0.001, "PBEsol": 0.0, "PBEsol on the mesh": 0.0}, "spin_in_its_sphere_in_HSE06": {"p": -0.001}, "isotropic_a_MHz": {"HSE06": -8.16, "DD-PBE0": -5.73, "r²SCAN": -6.56, "PBEsol": -3.32, "PBEsol on the mesh": -4.87}, "core's_part_of_a_in_HSE06_MHz": 2.33, "axial_b_MHz": {"HSE06": 1.49, "DD-PBE0": 1.2, "r²SCAN": 1.64, "PBEsol": 0.71, "PBEsol on the mesh": 0.67}, "principal_values_in_HSE06_MHz": [-9.69, -9.6, -5.18], "axis_of_b_in_HSE06": "0.68 -0.68 -0.25", "notes_on_the_results": {"caution": ["Between the one k-point and the mesh, PBEsol differs by over a third in this shell's largest hyperfine coupling, so every method is rough there."]}}, {"nucleus": "²⁹Si", "count": 2, "place_Å": "2.21 0.81 1.59", "from_the_nearest_atom_with_the_most_spin_Å": 3.4, "neighbours": "4 Si at 2.30 to 2.37 Å", "spin_on_each_atom": {"HSE06": 0.045, "DD-PBE0": 0.044, "r²SCAN": 0.045, "PBEsol": 0.028, "PBEsol on the mesh": 0.046}, "spin_in_its_sphere_in_HSE06": {"s": 0.005, "p": 0.019, "d": 0.001}, "isotropic_a_MHz": {"HSE06": -38.7, "DD-PBE0": -38.3, "r²SCAN": -43.5, "PBEsol": -32.1, "PBEsol on the mesh": -36.2}, "axial_b_MHz": {"HSE06": -6.49, "DD-PBE0": -6.15, "r²SCAN": -6.27, "PBEsol": -3.45, "PBEsol on the mesh": -6.41}, "principal_values_in_HSE06_MHz": [-51.7, -32.6, -31.9], "axis_of_b_in_HSE06": "0.52 0.52 0.68"}, {"nucleus": "²⁹Si", "count": 1, "place_Å": "0.56 -0.56 0.73", "from_the_nearest_atom_with_the_most_spin_Å": 1.79, "neighbours": "1 F at 1.66 Å, 1 C at 1.79 Å and 2 Si at 2.31 Å", "spin_on_each_atom": {"HSE06": 0.01, "DD-PBE0": 0.014, "r²SCAN": 0.006, "PBEsol": 0.011, "PBEsol on the mesh": 0.019}, "spin_in_its_sphere_in_HSE06": {"s": -0.005, "p": -0.01, "d": 0.015}, "isotropic_a_MHz": {"HSE06": 41.5, "DD-PBE0": 31.3, "r²SCAN": 34.0, "PBEsol": 15.6, "PBEsol on the mesh": 22.5}, "axial_b_MHz": {"HSE06": -0.42, "DD-PBE0": -0.17, "r²SCAN": -0.57, "PBEsol": 0.07, "PBEsol on the mesh": 0.51}, "principal_values_in_HSE06_MHz": [42.3, 41.5, 40.6]}, {"nucleus": "²⁹Si", "count": 2, "place_Å": "0.67 2.14 -2.89", "from_the_nearest_atom_with_the_most_spin_Å": 3.29, "neighbours": "4 Si at 2.32 to 2.36 Å", "spin_on_each_atom": {"HSE06": 0.033, "DD-PBE0": 0.034, "r²SCAN": 0.034, "PBEsol": 0.03, "PBEsol on the mesh": 0.033}, "spin_in_its_sphere_in_HSE06": {"s": 0.004, "p": 0.013, "d": 0.001}, "isotropic_a_MHz": {"HSE06": -30.1, "DD-PBE0": -27.5, "r²SCAN": -31.9, "PBEsol": -19.3, "PBEsol on the mesh": -23.8}, "axial_b_MHz": {"HSE06": -4.45, "DD-PBE0": -4.58, "r²SCAN": -4.57, "PBEsol": -4.05, "PBEsol on the mesh": -4.21}, "principal_values_in_HSE06_MHz": [-39.0, -26.0, -25.3], "axis_of_b_in_HSE06": "-0.58 -0.56 0.59"}, {"nucleus": "²⁹Si", "count": 2, "place_Å": "0.59 -3.39 -2.86", "from_the_nearest_atom_with_the_most_spin_Å": 3.32, "neighbours": "4 Si at 2.34 to 2.36 Å", "spin_on_each_atom": {"HSE06": 0.031, "DD-PBE0": 0.033, "r²SCAN": 0.033, "PBEsol": 0.029, "PBEsol on the mesh": 0.031}, "spin_in_its_sphere_in_HSE06": {"s": 0.003, "p": 0.012, "d": 0.001}, "isotropic_a_MHz": {"HSE06": -28.2, "DD-PBE0": -25.7, "r²SCAN": -29.8, "PBEsol": -18.2, "PBEsol on the mesh": -21.9}, "axial_b_MHz": {"HSE06": -4.21, "DD-PBE0": -4.33, "r²SCAN": -4.33, "PBEsol": -3.85, "PBEsol on the mesh": -3.88}, "principal_values_in_HSE06_MHz": [-36.6, -24.3, -23.6], "axis_of_b_in_HSE06": "0.58 0.57 0.58"}, {"nucleus": "²⁹Si", "count": 1, "place_Å": "1.84 -1.84 -1.62", "from_the_nearest_atom_with_the_most_spin_Å": 1.85, "neighbours": "1 C at 1.85 Å and 3 Si at 2.34 to 2.46 Å", "spin_on_each_atom": {"HSE06": 0.008, "DD-PBE0": 0.014, "r²SCAN": 0.004, "PBEsol": 0.019, "PBEsol on the mesh": 0.019}, "spin_in_its_sphere_in_HSE06": {"s": -0.004, "p": -0.012, "d": 0.011}, "isotropic_a_MHz": {"HSE06": 32.6, "DD-PBE0": 25.6, "r²SCAN": 31.2, "PBEsol": 14.1, "PBEsol on the mesh": 17.9}, "axial_b_MHz": {"HSE06": -0.59, "DD-PBE0": -0.19, "r²SCAN": -0.71, "PBEsol": 0.37, "PBEsol on the mesh": 0.14}, "principal_values_in_HSE06_MHz": [33.2, 33.2, 31.5], "axis_of_b_in_HSE06": "0.36 -0.36 0.86"}, {"nucleus": "²⁹Si", "count": 1, "place_Å": "-0.65 0.65 -1.70", "from_the_nearest_atom_with_the_most_spin_Å": 1.87, "neighbours": "1 C at 1.87 Å and 3 Si at 2.32 to 2.47 Å", "spin_on_each_atom": {"HSE06": 0.01, "DD-PBE0": 0.016, "r²SCAN": 0.006, "PBEsol": 0.021, "PBEsol on the mesh": 0.022}, "spin_in_its_sphere_in_HSE06": {"s": -0.004, "p": -0.01, "d": 0.011}, "isotropic_a_MHz": {"HSE06": 30.3, "DD-PBE0": 23.7, "r²SCAN": 28.2, "PBEsol": 12.7, "PBEsol on the mesh": 16.3}, "axial_b_MHz": {"HSE06": 0.54, "DD-PBE0": 0.6, "r²SCAN": 0.69, "PBEsol": 0.83, "PBEsol on the mesh": 0.74}, "principal_values_in_HSE06_MHz": [31.4, 30.0, 29.6], "axis_of_b_in_HSE06": "0.55 -0.55 0.64"}], "agreement_between_methods": {"about": "Each is against HSE06. The overlap is 1 − Σ|s − s′|/Σ(|s| + |s′|) over all atoms, and is 1 where their spins are the same. The counts and the mean are over the shells above that have a principal value of 5 MHz or more in HSE06, and the mean is of the changes' sizes, in the principal value whose axis lies nearest to that of HSE06's largest.", "DD-PBE0": {"overlap_of_the_atoms'_spins": 0.92, "shells_with_the_same_sign_of_a": "8 of 8", "same_strongest_shell": true, "mean_change_in_the_largest_principal_value_percent": 16}, "r²SCAN": {"overlap_of_the_atoms'_spins": 0.96, "shells_with_the_same_sign_of_a": "8 of 8", "same_strongest_shell": true, "mean_change_in_the_largest_principal_value_percent": 10}, "PBEsol": {"overlap_of_the_atoms'_spins": 0.68, "shells_with_the_same_sign_of_a": "8 of 8", "same_strongest_shell": true, "mean_change_in_the_largest_principal_value_percent": 46}}, "host_crystal": {"space_group": "Fd-3m", "primitive_cell_Å": ["0.0000 2.7221 -2.7221", "-2.7221 -2.7221 0.0000", "0.0000 2.7221 2.7221"], "supercell_matrix": [[-3, -6, -3], [-3, 0, 3], [-3, 0, -3]], "nearest_image_Å": 16.3}, "run_times": ["a rough start in PBEsol or PBEsol+U, an HSE06 relaxation, and the couplings in HSE06 and then in the three other methods, and in PBEsol on a mesh, in VASP (218 atoms): 8,170 s on 32 vCPUs (AMD EPYC)."]}